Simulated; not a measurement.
{"formula": "SrNiRuO6", "space_group": "C2", "property": "orbital make-up of the electronic states", "method": {"name": "r²SCAN+U (U = 2.4 eV on Ni), with Löwdin's projections of the states", "program": "our DFT code", "known_error": "In our tests on eleven compounds of Cr to Ni, VASP's U, which acts on other orbitals than our DFT code's, gave the d states 1 to 9 points more of the valence edge, in one made the lowest empty state another band's, and moved the d states' centre up by up to 0.4 eV and the anion's p down by up to 0.6 in the five where those were compared, while another choice of orbitals often changes a share by 10 to 60% of itself."}, "notes": ["Our DFT code projects the states on free atoms' orbitals, made orthogonal by Löwdin's method, and our own script averages over energy, so counts and shares are approximate.", "A shell's centre is the mean energy of the middle 80% of its filled states, over all its element's atoms, and its marks are the means around their 10% and 90% points. Its count includes its share of the bonds, so a formally empty shell has one too.", "What a shell has below the lowest energy that is counted, as in the 2s bands of N, O and F, is left out, so its count can be short.", "Energies are from the valence-band top, and states are counted down to −12 eV. A shell may have gaps between its marks, so its centre is a mean and needn't be a level. Weight in a distant band can pull a mark far out, and the centre too.", "The U lowers the filled states of the shell that it acts on and raises the empty ones, so these figures depend on its size.", "The shares of the highest filled and the lowest empty state are means over any states that are degenerate with them. Those within 0.3 eV can differ, since a flatter band nearby can outweigh that state.", "The rest of the states lies in shells that aren't named, such as most elements' outer s, or in no orbital, as between the atoms. Most metals' empty p shells aren't projected on, so their neighbours' counts and shares take in part of that weight.", "The empty d shell of Sr is projected on for the shares, and not for the counts.", "The d shell of Sr is wide enough to take in part of the neighbours' states, so its weight in the filled states can be too high.", "The remaining notes are on the crystal's structure and ground state.", "r²SCAN+U can choose the wrong magnetic order, or give one to a crystal that really has none."], "caution": "The crystal's structure or ground state is in some doubt; see the notes after the results.", "structure": {"cell": {"a": 4.941, "b": 8.76, "c": 5.373, "beta": 91.28}, "sites": [["Sr", "2a", 0, 0, 0], ["Ni", "2b", 0, 0.3349, 0.5], ["Ru", "2b", 0, 0.6626, 0.5], ["O", "4c", 0.1197, 0.4965, 0.3062], ["O", "4c", 0.1898, 0.8134, 0.3028], ["O", "4c", 0.1877, 0.1983, 0.3045]], "relaxed_in": "r²SCAN+U (U = 2.4 eV on Ni)", "starting_structure": "a calculated one from the Alexandria database"}, "values": {"filled_shells": {"Ni 3d": {"electrons_per_atom": 7.9, "centre_eV": -4.38, "lower_mark_eV": -6.3, "upper_mark_eV": -1.9}, "Ru 4d": {"electrons_per_atom": 5.4, "centre_eV": -4.97, "lower_mark_eV": -6.7, "upper_mark_eV": -0.9}, "O 2p": {"electrons_per_atom": 4.8, "centre_eV": -3.32, "lower_mark_eV": -6.3, "upper_mark_eV": -1.2}}, "shares_within_0.3_eV_of_the_valence_band_top_percent": {"O 2p": 56, "Ru 4d": 35, "Ni 3d": 4, "Sr 4d": 1, "the rest": 3}, "shares_within_0.3_eV_of_the_conduction_band_bottom_percent": {"O 2p": 55, "Ru 4d": 38, "Ni 3d": 3, "Sr 4d": 1, "the rest": 3}, "shares_of_the_highest_filled_state_percent": {"O 2p": 60, "Ru 4d": 33, "Ni 3d": 3, "the rest": 3}, "shares_of_the_lowest_empty_state_percent": {"O 2p": 55, "Ru 4d": 40, "Sr 4d": 2, "Ni 3d": 1, "the rest": 2}, "other_spins_edge_below_the_valence_band_top_eV": 0.69, "other_spins_edge_above_the_conduction_band_bottom_eV": 0.42, "top_and_bottom_have_opposite_spins": false}, "ground_state": {"method": "r²SCAN+U", "program": "our DFT code", "energy_above_hull_meV_per_atom": 74, "magnetic_order": "ferromagnetic", "kind_of_order_is_decided_in_this_method": false}, "notes_on_the_results": {"notes": ["The remaining notes are on the crystal's structure and ground state.", "The magnetic order is undecided, since the lowest states are too close to rank with confidence.", "The crystal has moments on Ru, which has no U, and in our tests on such compounds so narrow a gap in r²SCAN+U was typically a seventh of HSE06's.", "The ground state leaves out spin–orbit coupling, which is strong on Ru, and can change or remove the moments, and with them the order and any gap."]}, "run_times": {"this_property": ["Our DFT code, r²SCAN+U single point with density of states, 2 runs (9 atoms, 294 k-points, 1,859-point k-mesh for the density of states, spin-polarised): 87 s to 1.8 min each on 16 vCPUs (AMD EPYC).", "Of these, the runs added for the analysis of the shells (methods run: r²SCAN+U) used 23 vCPU-minutes.", "Of these, the runs added for the analysis of the band edges (methods run: r²SCAN+U) used 29 vCPU-minutes.", "A calculation may also rest on runs that weren't added for it."]}}